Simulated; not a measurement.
{"material": "amorphous La₀.₉Ca₀.₁O₁.₄₅ on GaN", "family": "amorphous insulators on GaN and silicon carbide", "design": {"channel": "GaN", "host": "La", "guest": "Ca", "share": 0.1, "nitrogen": 0}, "what": "one cell of amorphous La₀.₉Ca₀.₁O₁.₄₅", "formula": "Ca4La34O55", "method": "Quenched from the melt with the learned potential PET-MAD, which also gave the vibrations, and relaxed with its cell in r²SCAN (our DFT code). The gap with vibrations is from one snapshot, so its difference from the gap at rest is noisy. A gap is at Γ. It passes over one filled level for every 20 anions, and up to as many empty ones that are spread over fewer than ten atoms. The optical permittivity is from r²SCAN in VASP.", "check_against_measurements": {"summary": "Barriers for holes were compared with 18 photoemission values from three groups, mostly of simple oxides on GaN. A change of insulator within one group's values was 0.63 eV off, against 1.03 eV for predicting no change, but among the metal oxides alone it was hardly better than predicting no change. Barriers for electrons failed the same check (1.6 eV off, no better than no change), and oxynitrides, the interface's own dipole and the other properties are unchecked.", "properties": {"barrier for holes": {"bar": "missed, with an error in a change of 0.63 eV, where 0.5 was allowed and predicting no change gives 1.03", "least_change_taken_as_resolved": "0.65 eV"}}, "failed": {"barrier for electrons": "an error in a change of 1.63 eV, against a bar of 0.50 and 1.60 for predicting no change"}}, "known_limit": "Against 12 measured cases on GaN and SiC, ten of this method's conduction edges were within about 0.8 eV, as often high as low. MgO's was about 3 eV too low, and that of an oxide of Al and Ti 1.5 eV too high. So a change in the barrier for electrons between insulators was no better than predicting none.", "caveats": ["By our own rule, a cell is partly crystallised if its cations' strongest Bragg peak is over half a perfect crystal's. Glassy ones have 0.15 to 0.4 of it, and some lie between.", "The hybrid's gaps of these glasses can miss those of real films by about 2 eV either way. Silica's is 9.9 eV against a measured 8.9 (Afanas'ev and Stesmans, 2000), and MgO's barriers on GaN are 2.3 eV for holes and 0.1 for electrons, against a measured 1.2 and 2.8 (Supardan and colleagues, 2019)."], "quench_ps": 13.8, "partly_crystallised": false, "density_g_cm3": 5.225, "optical_permittivity_zz": 3.774, "gap_ev": {"r2scan": 3.162, "hse06": 4.148, "dielectric_dependent_pbe0": 5.004, "dielectric_dependent_pbe0_with_vibrations": 4.884}, "cations": {"Ca": {"anions_around": 5.5, "median_bond_angstrom": 2.351}, "La": {"anions_around": 5.588, "median_bond_angstrom": 2.426}}, "largest_force_left_ev_angstrom": 0.414, "structure_from_learned_potential": {"lattice_angstrom": [[12.13, 0.0, 0.0], [0.0, 12.13, 0.0], [0.0, 0.0, 12.13]], "sites_fractional": [["O", 0.0072, 0.3043, 0.8371], ["O", 0.3804, 0.1857, 0.5025], ["La", 0.8629, 0.0736, 0.0461], ["La", 0.114, 0.6903, 0.7779], ["La", 0.3413, 0.8733, 0.0434], ["La", 0.5802, 0.894, 0.2269], ["La", 0.2166, 0.2505, 0.4341], ["O", 0.2058, 0.0302, 0.0352], ["La", 0.8271, 0.5834, 0.9766], ["O", 0.2441, 0.734, 0.6527], ["O", 0.204, 0.4317, 0.5138], ["La", 0.5889, 0.0721, 0.9149], ["La", 0.67, 0.1834, 0.2403], ["La", 0.5544, 0.449, 0.3201], ["O", 0.0058, 0.8342, 0.6855], ["O", 0.1815, 0.0235, 0.3977], ["O", 0.0225, 0.3356, 0.3677], ["La", 0.1102, 0.3532, 0.684], ["O", 0.4557, 0.5378, 0.191], ["La", 0.1249, 0.9708, 0.5694], ["Ca", 0.8051, 0.6377, 0.2707], ["O", 0.495, 0.0006, 0.0615], ["O", 0.2971, 0.2671, 0.0111], ["La", 0.8252, 0.3062, 0.7684], ["O", 0.2481, 0.5053, 0.003], ["O", 0.6736, 0.5729, 0.3796], ["O", 0.4341, 0.4592, 0.6969], ["La", 0.3202, 0.4012, 0.1479], ["O", 0.7375, 0.9985, 0.1754], ["O", 0.2082, 0.5238, 0.2419], ["O", 0.2556, 0.2319, 0.252], ["O", 0.8435, 0.1438, 0.658], ["O", 0.5068, 0.72, 0.6642], ["O", 0.71, 0.6252, 0.1121], ["La", 0.8815, 0.9848, 0.747], ["La", 0.1129, 0.5988, 0.0866], ["La", 0.3525, 0.6788, 0.2917], ["Ca", 0.6042, 0.3426, 0.9912], ["O", 0.5283, 0.0689, 0.2963], ["O", 0.9952, 0.0313, 0.9055], ["O", 0.7409, 0.3528, 0.3239], ["La", 0.3288, 0.5697, 0.5915], ["O", 0.7541, 0.9739, 0.8865], ["La", 0.0933, 0.5358, 0.3934], ["La", 0.7902, 0.4735, 0.5071], ["O", 0.5051, 0.9961, 0.7619], ["O", 0.7393, 0.8068, 0.3524], ["O", 0.8579, 0.1447, 0.3205], ["O", 0.7614, 0.8715, 0.6433], ["O", 0.5183, 0.2984, 0.1729], ["O", 0.1926, 0.7021, 0.3965], ["La", 0.4053, 0.1558, 0.6892], ["La", 0.0723, 0.8805, 0.0005], ["O", 0.2504, 0.24, 0.7683], ["O", 0.9918, 0.8868, 0.4447], ["O", 0.4735, 0.8306, 0.3842], ["O", 0.0856, 0.1671, 0.5629], ["O", 0.6857, 0.6646, 0.876], ["O", 0.4746, 0.7943, 0.9083], ["La", 0.9202, 0.3331, 0.2156], ["O", 0.0016, 0.9457, 0.1783], ["Ca", 0.1344, 0.8536, 0.3053], ["O", 0.3072, 0.9888, 0.6186], ["O", 0.2168, 0.8175, 0.8815], ["La", 0.3882, 0.1368, 0.1419], ["La", 0.8836, 0.7592, 0.5508], ["O", 0.9176, 0.6067, 0.4286], ["La", 0.637, 0.8179, 0.7815], ["O", 0.4562, 0.7684, 0.152], ["O", 0.4493, 0.581, 0.4325], ["O", 0.0086, 0.1985, 0.103], ["La", 0.5944, 0.7163, 0.4858], ["O", 0.5028, 0.4842, 0.9274], ["La", 0.3421, 0.4046, 0.8591], ["O", 0.6987, 0.3882, 0.65], ["La", 0.8645, 0.9514, 0.3161], ["O", 0.5166, 0.2346, 0.8582], ["O", 0.3171, 0.9741, 0.2289], ["O", 0.0009, 0.6952, 0.9511], ["O", 0.7249, 0.2025, 0.0457], ["La", 0.608, 0.5206, 0.7499], ["La", 0.3804, 0.003, 0.4121], ["La", 0.9162, 0.2123, 0.4945], ["La", 0.3676, 0.8452, 0.7425], ["O", 0.7448, 0.4322, 0.8934], ["Ca", 0.135, 0.0861, 0.2077], ["O", 0.9415, 0.521, 0.1601], ["O", 0.7354, 0.6275, 0.6066], ["O", 0.9301, 0.3721, 0.6095], ["O", 0.1863, 0.7702, 0.1374], ["La", 0.1332, 0.1868, 0.9376], ["O", 0.1948, 0.5142, 0.747], ["La", 0.537, 0.6436, 0.026]]}, "structure_after_r2scan": {"lattice_angstrom": [[12.326, -0.541, 0.085], [-0.541, 12.101, 0.018], [0.085, 0.018, 12.304]], "sites_fractional": [["O", 0.012, 0.2868, 0.8422], ["O", 0.3833, 0.2753, 0.4644], ["La", 0.8617, 0.0918, 0.0407], ["La", 0.12, 0.7072, 0.7669], ["La", 0.3497, 0.8717, 0.9993], ["La", 0.5694, 0.9152, 0.196], ["La", 0.1966, 0.2822, 0.4013], ["O", 0.2255, 0.0283, 0.0278], ["La", 0.8318, 0.5922, 0.9941], ["O", 0.243, 0.7398, 0.6293], ["O", 0.1887, 0.4555, 0.5106], ["La", 0.5747, 0.0662, 0.871], ["La", 0.6864, 0.1944, 0.2866], ["La", 0.5003, 0.4263, 0.3572], ["O", 0.0031, 0.8325, 0.6837], ["O", 0.1622, 0.0652, 0.3693], ["O", 0.0037, 0.3285, 0.3683], ["La", 0.0978, 0.3588, 0.6784], ["O", 0.4325, 0.533, 0.2175], ["La", 0.1046, 0.0055, 0.5432], ["Ca", 0.7938, 0.5949, 0.294], ["O", 0.4884, 0.0061, 0.0439], ["O", 0.2894, 0.282, 0.9989], ["La", 0.8279, 0.2854, 0.8029], ["O", 0.2552, 0.5318, 0.0212], ["O", 0.6556, 0.5287, 0.4064], ["O", 0.4278, 0.4392, 0.7109], ["La", 0.3034, 0.4007, 0.1453], ["O", 0.7526, 0.9694, 0.1474], ["O", 0.1459, 0.4384, 0.2275], ["O", 0.2945, 0.2146, 0.2388], ["O", 0.9316, 0.0603, 0.6092], ["O", 0.4809, 0.7431, 0.6334], ["O", 0.7039, 0.5623, 0.1322], ["La", 0.8821, 0.9654, 0.7539], ["La", 0.1193, 0.6127, 0.1092], ["La", 0.3649, 0.7071, 0.2922], ["Ca", 0.6571, 0.3589, 0.0572], ["O", 0.5226, 0.0786, 0.2721], ["O", 0.9895, 0.0202, 0.912], ["O", 0.7434, 0.2923, 0.4353], ["La", 0.3332, 0.5791, 0.6034], ["O", 0.7725, 0.0916, 0.8635], ["La", 0.0686, 0.5292, 0.3946], ["La", 0.7604, 0.4483, 0.5504], ["O", 0.4587, 0.0846, 0.7331], ["O", 0.7776, 0.7656, 0.379], ["O", 0.8344, 0.0985, 0.3468], ["O", 0.7568, 0.8436, 0.6604], ["O", 0.5504, 0.3136, 0.2065], ["O", 0.1621, 0.6705, 0.3026], ["La", 0.3795, 0.2215, 0.6497], ["La", 0.0771, 0.8822, 0.9988], ["O", 0.2384, 0.265, 0.765], ["O", 0.0037, 0.8701, 0.4277], ["O", 0.5289, 0.8022, 0.3446], ["O", 0.1096, 0.2095, 0.5497], ["O", 0.6715, 0.6501, 0.9105], ["O", 0.4915, 0.8718, 0.8417], ["La", 0.9646, 0.3435, 0.1866], ["O", 0.0142, 0.9391, 0.1702], ["Ca", 0.1392, 0.8537, 0.2884], ["O", 0.2994, 0.0322, 0.5678], ["O", 0.2327, 0.8433, 0.8441], ["La", 0.4328, 0.1738, 0.1007], ["La", 0.8869, 0.7594, 0.5401], ["O", 0.9024, 0.5797, 0.4654], ["La", 0.6202, 0.7557, 0.7604], ["O", 0.4549, 0.7682, 0.1181], ["O", 0.4315, 0.59, 0.439], ["O", 0.0316, 0.1968, 0.0924], ["La", 0.5976, 0.7011, 0.4771], ["O", 0.4901, 0.4655, 0.9575], ["La", 0.315, 0.4315, 0.8684], ["O", 0.6825, 0.3379, 0.7014], ["La", 0.8696, 0.9262, 0.2971], ["O", 0.5626, 0.2243, 0.9668], ["O", 0.3176, 0.8973, 0.3027], ["O", 0.0103, 0.6912, 0.9561], ["O", 0.7933, 0.2533, 0.1285], ["La", 0.6045, 0.4678, 0.7962], ["La", 0.3585, 0.0599, 0.3794], ["La", 0.9015, 0.2085, 0.4901], ["La", 0.3676, 0.8899, 0.6912], ["O", 0.7722, 0.4285, 0.9135], ["Ca", 0.1466, 0.0947, 0.1838], ["O", 0.9359, 0.537, 0.1696], ["O", 0.6754, 0.5942, 0.6522], ["O", 0.9091, 0.3517, 0.6324], ["O", 0.1965, 0.7912, 0.1055], ["La", 0.141, 0.1762, 0.919], ["O", 0.1948, 0.5282, 0.7505], ["La", 0.5412, 0.6111, 0.0656]]}, "run_times": ["r²SCAN and HSE06 on the channel's crystal in our DFT code (4 atoms): 11 s on 16 vCPUs (Intel Xeon).", "melt, quench and vibrations of the glass with PET-MAD, 6 runs (93 atoms): 1,670 to 1,795 s each on 4 vCPUs (AMD EPYC).", "r²SCAN relaxation of the glass in our DFT code, 6 runs (93 atoms): 299 to 1,258 s each on 16 vCPUs (AMD EPYC, Intel Xeon).", "levels of the glass in our DFT code, once with HSE06 and twice with dielectric-dependent PBE0, 6 runs (93 atoms): 325 to 815 s each on 16 vCPUs (AMD EPYC, Intel Xeon).", "melt and quench of the insulator on the channel with PET-MAD, 10 runs (275 atoms): 1,062 to 3,047 s each on 16 vCPUs (AMD EPYC).", "r²SCAN relaxation of the stack in our DFT code, 10 runs (365 atoms): 482 to 2,438 s each on 16 vCPUs (AMD EPYC, Intel Xeon)."]}